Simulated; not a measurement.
{"formula": "NaNdSe2", "space_group": "R-3m", "property": "Seebeck coefficient against doping and temperature", "of": {"carriers": "electrons"}, "method": {"name": "Boltzmann equation at a constant relaxation time, on r²SCAN's bands with spin–orbit coupling and without rVV10", "program": "VASP 6.6.1 and BoltzTraP2 26.3.1", "known_error": "In our only tests with gaps over 1 eV in r²SCAN, on three oxides and TiCoSb, whose gaps reach 2.2 eV, it fell short of all 14 measured coefficients, typically by a third."}, "notes": ["The bands are VASP's, with its own PAW files, since our DFT code can't give spin–orbit coupling with the PAW files that we made to hold 4f in the core. So their gap without the coupling can differ from the ground state's.", "BoltzTraP2 interpolated the bands from 290 k-points that symmetry leaves distinct, and misses further points near the edges by about 1 meV.", "Each mass is that of one parabolic band with as many electrons and the same conductivity or Seebeck coefficient.", "The values without an axis are for grains of all orientations side by side.", "While one sign of carrier conducts, the coefficient depends on how the relaxation time changes with energy, and not on its length. The second set of values has scattering in proportion to the density of states, which in doped crystals missed measurements by more, nearly always falling short, and sometimes had the wrong sign.", "The highest power factor is sought among the dopings of 10¹⁷ to 10²¹ per cm³ that give the coefficient the carriers' own sign, and leave the Fermi level within 0.5 eV of the gap.", "Doping only moves the Fermi level in the static crystal's bands, which is crude at 10²¹ per cm³. Phonon drag and polarons are left out, and whether the crystal can be so doped or so heated isn't calculated.", "The remaining notes are on the crystal's structure and ground state.", "Nd is calculated as trivalent, with its 4f electrons held in the core, so their moment and levels are left out. Its PAW file is pslibrary's, regenerated with an added f projector that was set by agreement with VASP.", "The gap in r²SCAN+rVV10 is usually too narrow, but the 4f levels that are left out, above all Pr's and Tb's, can really lie inside a wide gap, and make the real one narrower still."], "caution": "Some of these results are doubtful; see the notes after them.", "structure": {"cell": {"a": 4.248, "c": 20.638}, "sites": [["Na", "3a", 0, 0, 0], ["Nd", "3b", 0, 0, 0.5], ["Se", "6c", 0, 0, 0.2468]], "relaxed_in": "r²SCAN+rVV10", "starting_structure": "a calculated one from the Materials Project"}, "values": {"net_doping_per_cm3": [1e+18, 1e+19, 1e+20, 1e+21], "seebeck_coefficient_microvolt_per_K": {"300 K": [-521, -324, -145, -39], "600 K": [-613, -415, -224, -77], "900 K": [-668, -470, -276, -112]}, "seebeck_coefficient_with_scattering_by_density_of_states_microvolt_per_K": {"300 K": [-469, -275, -106, -18], "600 K": [-560, -363, -175, -39], "900 K": [-612, -414, -221, -63]}, "seebeck_coefficient_by_axis_microvolt_per_K": {"a": {"300 K": [-522, -325, -146, -41], "600 K": [-615, -417, -226, -81], "900 K": [-672, -474, -280, -117]}, "c": {"300 K": [-519, -322, -142, -35], "600 K": [-607, -410, -218, -66], "900 K": [-657, -459, -264, -92]}}, "conductivity_over_relaxation_time_1e18_per_ohm_m_s": {"300 K": [0.057, 0.57, 5.6, 48], "600 K": [0.054, 0.54, 5.3, 47], "900 K": [0.051, 0.51, 5.1, 45]}, "conductivity_over_relaxation_time_by_axis_1e18_per_ohm_m_s": {"a": {"300 K": [0.063, 0.63, 6.1, 55], "600 K": [0.06, 0.6, 5.9, 54], "900 K": [0.058, 0.58, 5.7, 53]}, "c": {"300 K": [0.046, 0.45, 4.4, 35], "600 K": [0.042, 0.42, 4.1, 33], "900 K": [0.038, 0.38, 3.8, 31]}}, "undoped_seebeck_coefficient_microvolt_per_K": {"900 K": -503}, "undoped_seebeck_coefficient_with_scattering_by_density_of_states_microvolt_per_K": {"900 K": -729}, "undoped_seebeck_coefficient_by_axis_microvolt_per_K": {"a": {"900 K": -571}, "c": {"900 K": -328}}, "undoped_conductivity_over_relaxation_time_1e18_per_ohm_m_s": {"900 K": 5.4e-05}, "undoped_conductivity_over_relaxation_time_by_axis_1e18_per_ohm_m_s": {"a": {"900 K": 5.8e-05}, "c": {"900 K": 4.5e-05}}, "undoped_carriers_of_each_sign_per_cm3": {"900 K": 750000000000000.0}, "fermi_level_above_the_conduction_band_bottom_eV": {"300 K": [-0.09, -0.03, 0.05, 0.27], "600 K": [-0.24, -0.12, 0.02, 0.26], "900 K": [-0.41, -0.23, -0.04, 0.24]}, "conductivity_mass_in_electron_masses": {"300 K": [0.49, 0.5, 0.51, 0.59], "600 K": [0.52, 0.52, 0.53, 0.6], "900 K": [0.55, 0.55, 0.56, 0.62]}, "seebeck_mass_in_electron_masses": {"300 K": [1.2, 1.2, 1.2, 1.3], "600 K": [1.3, 1.3, 1.3, 1.3], "900 K": [1.3, 1.3, 1.3, 1.4]}, "highest_power_factor_over_relaxation_time_1e10_W_per_m_K2_s": {"300 K": 12, "600 K": 32, "900 K": 58}, "doping_at_that_power_factor_per_cm3": {"300 K": 1e+20, "600 K": 3e+20, "900 K": 7e+20}, "seebeck_coefficient_at_that_power_factor_microvolt_per_K": {"300 K": -130, "600 K": -135, "900 K": -134}, "gap_of_these_bands_eV": 1.97}, "ground_state": {"method": "r²SCAN+rVV10", "program": "our DFT code", "energy_above_hull_meV_per_atom": 0, "magnetic_order_without_4f_moments": "none"}, "notes_on_the_results": {"notes": ["The bands have a gap of 1.97 eV, against a gap of 2.12 eV without spin–orbit coupling. The 4f electrons of Nd are held in the core. That leaves out their moments, which would scatter the carriers, and their levels, which may lie in the gap and trap them.", "Within 0.3 eV of their bottom, the conduction bands have minima at the zone-boundary point k = (0, 0.5, 1) (3 valleys). Here k is in the reciprocal axes of the conventional cell. Valleys with a barrier of under 15 meV between them count as one.", "The undoped values hang on the gap, and the coefficient above all on the assumption that electrons and holes have the same relaxation time. At 900 K they hold only for a perfect crystal, since a real one's defects can outnumber so few carriers. At 900 K the coefficient can be tens of μV/K off, since the sums count no state over 18 kT from the Fermi level. At 300 and 600 K the gap is too wide for the sums to give them."]}, "run_times": {"this_property": ["VASP, r²SCAN single point, 2 runs (4 atoms): 29 s (49 k-points, light settings) and 78 s (196 k-points) on 4 vCPUs (AMD EPYC).", "VASP, r²SCAN single point with band energies (4 atoms, 108 k-points, bands at 77 k-points): 2.6 min on 4 vCPUs (AMD EPYC).", "VASP, r²SCAN+SOC single point with band energies, 3 runs (4 atoms, 108 k-points): from 4.1 min (bands at 48 k-points) to 6.3 min (bands at 156 k-points) on 16 vCPUs (AMD EPYC), summing to 16 min.", "BoltzTraP2, band interpolation and Boltzmann transport (4 atoms, 5 bands, 290 irreducible k-points): 5 s on 4 vCPUs (Intel Xeon).", "BoltzTraP2, band interpolation and search for valleys (4 atoms, 5 bands, 290 irreducible k-points): 3 s on 4 vCPUs (Intel Xeon).", "Together these used 4.5 vCPU-hours."]}}